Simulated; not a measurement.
{"fragment": "CH2CCH2", "formula": "C3H4", "face": "Ru(10-11)", "about": "Part of a network of reactions for the thermal atomic layer deposition of Ru on itself. The slab was cut from the crystal at rev-vdW-DF2's lattice (a = 2.711, c = 4.276 Å), and is 6.5 Å thick, with its lowest 50% of atoms held. In rev-vdW-DF2 its surface energy is 10% above that of the lowest face that was tried, (0001). In rev-vdW-DF2's tests of this slab with Cl, CO and an adatom, a finer k-mesh than the energies' moved an energy of adsorption by up to 0.02 eV (1.0%), a wider cell (where the site was the same) by 0.008 eV (0.4%), and more held layers by 0.09 eV (4.8%), where the percentages are of those energies' mean size.", "method": "Plane-wave PAW DFT. rev-vdW-DF2 made the structures and vibrations, from starts that learned potentials proposed, and r²SCAN+rVV10, optB88-vdW and RPBE are single points on those structures. optB88-vdW is close kin to rev-vdW-DF2, so their agreement shows little, and RPBE has no dispersion, so it binds large fragments too weakly. A star marks what is adsorbed. Each fragment is alone in its cell on a clean face, where a film that grows is crowded and rough. Energies are electronic, with no zero-point energy unless they say so. The slab is Ru56, with its lowest 28 atoms held, in a cell of 0.93 nm² by 22.5 Å, with a dipole correction. Its k-mesh is 2×2 shifted for structures and 3×3 for energies, which are extrapolated from a Gaussian smearing of 0.2 eV. Each energy had a search for lower electronic states. rev-vdW-DF2's also tested for a magnet, and the other methods have spin only where it found one. Free molecules and solids were relaxed in rev-vdW-DF2 too, in cells and meshes of their own, and each method has one cutoff for them and the slab. Atoms count as bonded within 1.22 times the sum of their covalent radii plus 0.1 Å, and hollows of different stacking aren't told apart. Wavenumbers are with the slab held still, so by the reduced mass the stretch of a bond to one of its atoms is too low, by up to about half where that atom is much the lighter.", "search": "The learned potential PET-MAD relaxed 112 starts, which were made by docking it at random sites. It then tried 64 changes to the lowest. Another learned potential relaxed 144 more starts. DFT relaxed 5 of the proposed structures.", "known_errors": ["Against 9 binding energies of H, O and small molecules on Ru, Rh and Ir, derived from measurements, the mean absolute error was 0.33 eV (29% of the mean size) in rev-vdW-DF2, 0.49 (43%) in r²SCAN+rVV10, 0.33 (29%) in optB88-vdW and 0.29 (25%) in RPBE. In rev-vdW-DF2, all of them were too strong. RPBE's error is mostly that of NH₃ and two alkanes, which it binds too weakly or not at all. In rev-vdW-DF2, 7 differences between them of over 0.2 eV (0.61 on average) were 25% off, and 100% had the right sign. So rev-vdW-DF2 missed our pass mark (0.2 eV and 25%, with differences under 50% off and 85% right in sign). Trends between faces are barely tested. No measured case had a halogen, a precursor or a large ligand, or was on Mo or a compound.", "A random 75 early fragments were searched again, about three times as hard and from another seed. In rev-vdW-DF2 that found a state over 0.1 eV lower (3% of a mean formation energy) in 6 of them, by at most 0.8 eV. The larger ones among them had had about 50 to 65 starts on PET-MAD, where later ones have 112."], "first_starts_that_became_something_else_on_PET-MAD": {"CH2CCH* + H*": 1}, "adsorption_energy_eV": {"reaction": "CH2CCH2(g) → CH2CCH2*", "rev-vdW-DF2": -2.92, "r²SCAN+rVV10": -3.27, "optB88-vdW": -2.69, "RPBE": -1.69, "range": "1.58 eV, 60% of their mean size (0.58 eV without RPBE)", "signs": "agree"}, "formation_energy_eV": {"reaction": "3 CH4(g) → CH2CCH2* + 4 H2(g)", "rev-vdW-DF2": 1.78, "r²SCAN+rVV10": 1.93, "optB88-vdW": 1.96, "RPBE": 3.15, "range": "1.37 eV, 62% of their mean size (0.18 eV without RPBE)", "signs": "agree"}, "desorption": {"about": "Whole, by detailed balance with an ideal gas, assuming that every collision sticks with no barrier, on 15 sites a nm². It may react sooner. The adsorbate's atoms vibrate harmonically on a rigid slab, with imaginary modes and those under 50 cm⁻¹ raised to that, which understates the entropy of what is loosely bound.", "°C": [200, 300, 400], "rev-vdW-DF2_zero_point_change_on_adsorbing_eV": -0.03, "free_energy_of_adsorption_at_10_Pa_eV": {"rev-vdW-DF2": [-1.65, -1.38, -1.11], "r²SCAN+rVV10": [-2.01, -1.73, -1.46], "optB88-vdW": [-1.42, -1.14, -0.87], "RPBE": [-0.42, -0.15, 0.13]}, "log10_rate_constant_per_s": {"rev-vdW-DF2": [-13.5, -8.1, -4.3], "r²SCAN+rVV10": [-17.3, -11.1, -6.9], "optB88-vdW": [-11.0, -6.0, -2.5], "RPBE": [-0.4, 2.8, 5.0], "range": [16.9, 13.9, 11.9], "range_without_RPBE": [6.3, 5.1, 4.4]}}, "in_rev-vdW-DF2": {"bonded": "C to 2 Ru (×3); H to 1 Ru", "bonds_to_the_slab_Å": {"C1–Ru(s)": [2.22, 2.29], "C4–Ru(s)": [2.04, 2.2], "C5–Ru(s)": [2.19, 2.42], "H7–Ru(s)": [2.0]}, "own_bonds_Å": {"C1–H2": 1.11, "C1–H3": 1.15, "C1–C4": 1.46, "C4–C5": 1.44, "C5–H6": 1.1, "C5–H7": 1.15}, "bader_charge_e": -0.61, "bader_charges_e": {"C1": -0.26, "H2": 0.06, "H3": 0.01, "C4": -0.25, "C5": -0.22, "H6": 0.06, "H7": -0.0}, "work_function_eV": {"clean": 5.2, "with_it": 4.63}, "d_band_centre_of_the_bonded_atoms_when_clean_eV": -1.38, "largest_move_of_a_slab_atom_Å": 0.08, "wavenumbers_cm-1": "192 239 254 349 359 400 434 529 676 853 885 948 967 1061 1239 1365 1404 2455 2480 2864 2986", "poses_and_their_eV_above_it_on_the_structures_mesh": [["C to 2 Ru (×3); H to 1 Ru", 0.0], ["C to 1 Ru; C to 2 Ru (×2); H to 1 Ru", 0.06], ["C to 1 Ru; C to 2 Ru (×2); H to 1 Ru", 0.08], ["C to 1 Ru (×2); C to 3 Ru", 0.12], ["C to 1 Ru (×2); C to 3 Ru", 0.17]], "structure_Å": "C1 0.00 0.00 1.64; H2 -0.29 -0.74 2.41; H3 -0.51 0.97 1.98; C4 1.41 0.15 1.31; C5 2.54 -0.63 1.73; H6 2.45 -1.43 2.48; H7 3.50 -0.05 1.94; Ru(s) -0.79 -1.35 0.06; Ru(s) -0.82 1.42 0.03; Ru(s) 1.91 -1.32 -0.24; Ru(s) 1.85 1.39 -0.25; Ru(s) 4.14 0.03 0.05"}, "run_times": ["a search for a fragment's poses with the learned potential PET-MAD (63 atoms): 382 s on 16 vCPUs (AMD EPYC).", "relaxations with a learned potential, and not DFT (63 atoms): 18 s on one shared H100.", "rev-vdW-DF2 relaxation of a slab, 6 runs (56 to 63 atoms): 27 to 197 s each on 16 vCPUs (AMD EPYC, Intel Xeon).", "rev-vdW-DF2 single point on a slab, with a search for lower electronic states, 4 runs (56 to 63 atoms): 19 to 522 s each on 16 vCPUs (AMD EPYC, Intel Xeon).", "r²SCAN+rVV10 single point on a slab, with a search for lower electronic states, 2 runs (56 to 63 atoms): 125 to 134 s each on 16 vCPUs (AMD EPYC).", "optB88-vdW single point on a slab, with a search for lower electronic states, 2 runs (56 to 63 atoms): 45 to 132 s each on 16 vCPUs (AMD EPYC, Intel Xeon).", "RPBE single point on a slab, with a search for lower electronic states, 2 runs (56 to 63 atoms): 28 to 65 s each on 16 vCPUs (AMD EPYC, Intel Xeon).", "rev-vdW-DF2 force constants of an adsorbate by finite differences in the DFT code, 2 runs (63 atoms): 287 to 1,317 s each on 16 vCPUs (AMD EPYC, Intel Xeon)."]}